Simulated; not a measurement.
{"formula": "La0.35Y0.65NbO4", "space_group": "C2/c", "property": "random alloy", "of": {"alloy": "La1-xYxNbO4", "x": 0.65}, "method": {"name": "r²SCAN on a special quasirandom cell of 120 atoms, at 0 K and without the entropy of mixing; the gap is HSE06's without spin–orbit coupling, self-consistent on one k-point, plus what a dense mesh adds in the end members, and with degenerate band edges averaged", "program": "The DFT code, and icet 4.0 for the arrangement", "known_error": "In our tests on 35 oxides of early transition metals to which it gave over 4 eV, HSE06's gap was always wider than the measured one, mostly an edge of absorption, by 1.0 eV on average; in 15 alloys, mostly of tetrahedral semiconductors, its bowing was 0.2 eV off on average."}, "notes": ["A point with no name holds a band edge of an end member, and in the alloy may lie on a valley's slope.", "In our tests two codes' mixing energies differed by up to 1.3 meV per atom, which here would be 0.03 eV in the interaction parameter.", "The distances are means over each shared site's 8 nearest atoms.", "Coordinates of k are in the reciprocal axes of the conventional cell."], "values": {"band_gap_eV": 5.26, "band_gap_with_spin_orbit_eV": 5.26, "gap_type": "indirect", "valence_top_at": "Γ", "conduction_bottom_at": "zone-boundary point k = (0, 1, 0)", "least_direct_gap_eV": 5.37, "gaps_to_the_conduction_edge_at_other_points_eV": {"near k = (0.11, 0.01, 0.38)": 5.29, "near k = (0.01, 0, 0.31)": 5.39, "near k = (0.8, 0, −0.34)": 5.51}, "bowing_at_this_x_eV": 0.1, "end_members_gaps_in_this_structure_eV": {"LaNbO4": 5.37, "YNbO4": 5.24}, "mixing_energy_meV_per_atom": 9.4, "interaction_parameter_eV_per_shared_site": 0.248, "formation_energy_eV_per_atom": -3.44, "density_g_per_cm3": 5.66, "volume_Å3_per_atom": 12.89, "volume_above_vegards_law_percent": 0.0, "mean_nearest_neighbour_distances_Å": {"La–O": 2.48, "Y–O": 2.38}}, "structure": {"cell": {"a": 7.195, "b": 11.19, "c": 5.144, "beta": 131.7}, "sites": [[{"La": 0.35, "Y": 0.65}, "4e", 0, 0.1286, 0.25], ["Nb", "4e", 0, 0.6078, 0.25], ["O", "8f", 0.1568, 0.2916, 0.6616], ["O", "8f", 0.2439, 0.4669, 0.1932]], "relaxed_in": "r²SCAN", "starting_structure": "one between the relaxed LaNbO4 and YNbO4, both begun in the structure of LaNbO4, which is a measured one from the Crystallography Open Database"}, "ground_state": {"method": "r²SCAN", "program": "dft", "energy_above_hull_meV_per_atom": 9}, "notes_on_the_results": {"notes": ["The structure is the supercell's average, in LaNbO4's symmetry, and the atoms lie up to 0.15 Å from its sites. A learned potential took the relaxation's first steps, and DFT finished it.", "The formation energy is relative to hcp Y (ferromagnetic in r²SCAN, unlike the real metal; the moments lower that metal by about 40 meV per Y atom), double hcp La, bcc Nb and O₂ molecules."]}, "run_times": {"this_property": ["r²SCAN single point, 6 runs (12 atoms): from 9 s (80 k-points) to 14 s (288 k-points) on 4 vCPUs, summing to 65 s.", "r²SCAN relaxation, 2 runs (12 atoms): 10 s (60 k-points, 8 steps) and 16 s (75 k-points, 6 steps) on 4 vCPUs.", "r²SCAN relaxation (120 atoms, 2×2×2 k-mesh, 5 steps): 1.8 min on 16 vCPUs (AMD EPYC).", "r²SCAN single point with band energies, 7 runs (12 atoms): from 6 s (10 k-points, bands at 6 k-points) to 17 s (60 k-points, bands at 119 k-points) on 4 vCPUs, summing to 62 s.", "r²SCAN single point with band energies, 2 runs: 7 s (12 atoms, 75 k-points, bands at 111 k-points) and 62 s (120 atoms, 1 k-point, bands at 10 k-points) on 16 vCPUs (AMD EPYC).", "The learned potential PET-MAD, first guess at the structure, which DFT may not use (12 atoms): 11 s on 4 vCPUs (Intel Xeon).", "The learned potential PET-MAD, relaxations of the shaken end members, with the choice of their supercell (120 atoms): 34 s on 4 vCPUs (Intel Xeon).", "HSE06 single point with band energies, 4 runs (12 atoms, bands at 6 k-points): from 16 s (32 k-points) to 25 s (10 k-points) on 16 vCPUs (AMD EPYC), summing to 75 s.", "icet and the learned potential PET-MAD, search for a special quasirandom structure, and its relaxation to start DFT from (120 atoms): 51 s on 4 vCPUs (Intel Xeon).", "r²SCAN+SOC single point with band energies, 2 runs (12 atoms, 10 k-points, bands at 6 k-points): 11 to 13 s each on 4 vCPUs (AMD EPYC).", "HSE06 single point with unfolded bands (120 atoms, 1 k-point, bands at 6 k-points): 52 min on 16 vCPUs (AMD EPYC).", "Together these used 15 vCPU-hours.", "Its runs, timed or not, include those on its pure end members."]}}